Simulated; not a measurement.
{"formula": "C16H23N3O6", "space_group": "P1", "property": "band gap under pressure", "method": {"name": "r²SCAN+rVV10, from cells of slightly less and more volume with the shape and atoms relaxed, at 0 K", "program": "dft", "known_error": "In our tests of r²SCAN on nine mostly stiff crystals without moments, the gap's dE/d ln V was on average 1.0 eV from the measured one and its dE/dP 7 meV per GPa, though a soft crystal's error per GPa can be many times that."}, "notes": ["Its molecules, chains or layers are only weakly bound to one another, so the modulus, and any slope per GPa, is rough.", "The remaining notes are on the crystal's structure and ground state.", "In a crystal of molecules, the gap in r²SCAN+rVV10 was typically 35 to 45% narrower than by G₀W₀ in our tests."], "caution": "Some of these results are doubtful; see the notes after them.", "structure": {"cell": {"a": 5.256, "b": 5.589, "c": 14.415, "alpha": 80.32, "beta": 84.22, "gamma": 74.77}, "sites": [["C", "1a", 0, 0, 0], ["C", "1a", 0.0133, 0.089, 0.3226], ["C", "1a", 0.1217, 0.5935, 0.8989], ["C", "1a", 0.1331, 0.7799, 0.4635], ["C", "1a", 0.1833, 0.2249, 0.2527], ["C", "1a", 0.2211, 0.7993, 0.0199], ["C", "1a", 0.281, 0.5962, 0.9704], ["C", "1a", 0.2773, 0.2352, 0.5849], ["C", "1a", 0.3116, 0.4884, 0.6002], ["C", "1a", 0.5497, 0.4418, 0.6595], ["C", "1a", 0.5909, 0.6177, 0.1133], ["C", "1a", 0.7148, 0.7933, 0.8105], ["C", "1a", 0.8013, 0.2738, 0.3724], ["C", "1a", 0.8419, 0.994, 0.9304], ["C", "1a", 0.8955, 0.7925, 0.8789], ["C", "1a", 0.899, 0.9229, 0.2739], ["H", "1a", 0.0578, 0.7781, 0.2468], ["H", "1a", 0.0214, 0.1464, 0.6832], ["H", "1a", 0.0618, 0.3538, 0.1992], ["H", "1a", 0.051, 0.4171, 0.8068], ["H", "1a", 0.1197, 0.2661, 0.537], ["H", "1a", 0.1339, 0.5829, 0.6392], ["H", "1a", 0.2774, 0.3317, 0.2892], ["H", "1a", 0.3346, 0.0914, 0.2171], ["H", "1a", 0.4506, 0.4399, 0.9848], ["H", "1a", 0.4134, 0.8024, 0.6925], ["H", "1a", 0.4613, 0.1266, 0.5545], ["H", "1a", 0.5235, 0.6894, 0.4928], ["H", "1a", 0.532, 0.4425, 0.1373], ["H", "1a", 0.542, 0.9522, 0.8019], ["H", "1a", 0.6749, 0.6699, 0.1706], ["H", "1a", 0.6758, 0.1785, 0.4214], ["H", "1a", 0.6704, 0.1469, 0.9129], ["H", "1a", 0.6779, 0.4051, 0.32], ["H", "1a", 0.7374, 0.595, 0.0539], ["H", "1a", 0.7621, 0.8373, 0.3213], ["H", "1a", 0.7933, 0.0372, 0.2137], ["H", "1a", 0.8895, 0.3827, 0.4101], ["H", "1a", 0.9631, 0.1577, 0.0384], ["O", "1a", 0.1899, 0.3978, 0.8511], ["O", "1a", 0.2072, 0.9335, 0.3893], ["O", "1a", 0.2161, 0.0986, 0.6729], ["O", "1a", 0.3677, 0.8188, 0.089], ["O", "1a", 0.7124, 0.2365, 0.6675], ["O", "1a", 0.9084, 0.7567, 0.4845], ["N", "1a", 0.3461, 0.6506, 0.5125], ["N", "1a", 0.5589, 0.6349, 0.7017], ["N", "1a", 0.7521, 0.6111, 0.7619]], "relaxed_in": "r²SCAN+rVV10", "starting_structure": "a measured one from the Crystallography Open Database"}, "values": {"gap_slope_with_pressure_meV_per_GPa": -47.6, "gap_slope_with_log_volume_eV": 0.63, "least_direct_gap_slope_with_log_volume_eV": 0.63, "hydrostatic_bulk_modulus_GPa": 13.3}, "ground_state": {"method": "r²SCAN+rVV10", "program": "dft", "energy_above_hull_meV_per_atom": 189, "band_gap_eV": 2.85, "magnetic_order": "none"}, "notes_on_the_results": {"notes": ["With 2% less and more volume (steps of 0.02 in ln V), and the shape and atoms relaxed, the pressure changes by +0.29 and −0.24 GPa, which is a bulk modulus of 13.3 GPa. Each 1% of volume changes a by 0.17%, b by 0.41% and c by 0.39%, and the angles too.", "The r²SCAN+rVV10 gap changes by −13 meV when squeezed and by +12 meV when stretched, so dE/d ln V is 0.63 eV and dE/dP is −47.6 meV per GPa.", "The gap stays direct, so the least direct gap has nearly the same slope.", "A slope of under 1 eV in the volume is within the method's error, so even its sign is unsure.", "The remaining notes are on the crystal's structure and ground state.", "Its volume ends 5% smaller than in the measured structure from which it began. The calculation leaves out thermal and zero-point expansion."]}, "run_times": {"this_property": ["r²SCAN+rVV10 relaxation in a fixed cell, 11 runs (48 atoms, 112 k-points): from 38 s (4 steps) to 3.7 min (9 steps) on 16 vCPUs, summing to 24 min.", "r²SCAN+rVV10 single point with band energies, 3 runs (48 atoms, 32 k-points): from 16 s (bands at 70 k-points) to 35 s (bands at 64 k-points) on 16 vCPUs, summing to 76 s.", "Together these used 6.9 vCPU-hours."]}}